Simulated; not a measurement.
{"formula": "SrAu6Al", "space_group": "P4/mmm", "property": "relaxed structure and formation energy", "method": {"name": "r²SCAN", "program": "dft", "known_error": "On alloys and other crystals with few anions or none in our tests, it missed measured formation enthalpies by 0.05 eV per atom and volumes by 1.5% on average. Its competing phases and elements may have used any of our builds. Put on one zero, their energies agreed within 0.13 meV per atom in nine of ten, but about one magnetic run in fifty ended in another state."}, "notes": ["A learned potential took the relaxation's first steps, and DFT finished it. No distortion of lower symmetry was looked for, except any that an order of spins or orbitals brings, so the crystal may be unstable against one.", "The values with spin–orbit coupling rest on a further run, with no atom moved. All the others leave it out.", "The hull is built from a list of measured and predicted phases of these elements, in the same method. Most of those were relaxed by a learned potential and then loosely by DFT, which in a few left the potential's cell as it was.", "In our tests the cohesive energies of 22 transition metals missed by 0.4 eV per atom on average, and a compound carries its elements' errors in proportion.", "The states at the Fermi level are averaged over about 0.1 eV.", "A label such as Au1 counts that element's sites, in the structure's order.", "The formation energy is relative to fcc Sr (ferromagnetic in r²SCAN, unlike the real metal; the moments lower that metal by about 8 meV per Sr atom), fcc Au and fcc Al.", "Our list of phases has no other structure of this formula, so none was compared."], "structure": {"cell": {"a": 4.164, "c": 9.652}, "sites": [["Sr", "1a", 0, 0, 0], ["Au", "2h", 0.5, 0.5, 0.1381], ["Au", "4i", 0, 0.5, 0.3402], ["Al", "1b", 0, 0, 0.5]], "relaxed_in": "r²SCAN", "before_relaxation": {"source": "a calculated one from the Alexandria database", "space_group": "P4/mmm", "cell": {"a": 4.221, "c": 9.687}, "sites": [["Sr", "1a", 0, 0, 0], ["Au", "2h", 0.5, 0.5, 0.1386], ["Au", "4i", 0, 0.5, 0.34], ["Al", "1b", 0, 0, 0.5]]}}, "values": {"formation_energy_eV_per_atom": -0.415, "energy_above_hull_meV_per_atom": 57, "cohesive_energy_eV_per_atom": 3.66, "band_gap_eV": 0.0, "states_at_fermi_level_per_eV_per_atom": 0.42, "unenhanced_sommerfeld_coefficient_mJ_per_K2_per_mol_of_atoms": 0.99, "density_g_per_cm3": 12.86, "volume_Å3_per_atom": 20.92, "magnetic_order": "none", "formation_energy_with_spin_orbit_eV_per_atom": -0.419, "band_gap_with_spin_orbit_eV": 0.0, "states_at_fermi_level_with_spin_orbit_per_eV_per_atom": 0.43, "dimensions_of_bonding": 3, "is_polar": false, "nearest_neighbours_Å": {"Au–Al": 2.59, "Au–Au": 2.67, "Sr–Au": 3.23}, "neighbours": {"Sr": "8 Au at 3.23 Å", "Au1": "5 Au (1 at 2.67 and 4 at 2.85 Å) and 4 Sr at 3.23 Å", "Au2": "2 Al at 2.59 Å (107° apart) and 7 Au (2 at 2.85, 4 at 2.94 and 1 at 3.09 Å)", "Al": "8 Au at 2.59 Å [cube]"}, "lowest_mixture_of_other_formulas": [{"formula": "SrAu5", "space_group": "P6/mmm", "share_of_atoms": 0.628, "formation_energy_eV_per_atom": -0.482, "structure_is_from": "the Materials Project"}, {"formula": "Au7Al4", "space_group": "P2_1/m", "share_of_atoms": 0.26, "formation_energy_eV_per_atom": -0.349, "structure_is_from": "our own calculations"}, {"formula": "Sr2Au6Al3", "space_group": "R-3c", "share_of_atoms": 0.112, "formation_energy_eV_per_atom": -0.702, "structure_is_by_analogy": true}], "energy_above_that_mixture_meV_per_atom": 57}, "notes_on_the_results": {"notes": ["No lower state came from starting with parallel spins."]}, "run_times": {"relaxation_and_ground_state": ["The learned potential PET-MAD, first guess at the structure, which DFT may not use (8 atoms): 14 s on 4 vCPUs (AMD EPYC).", "r²SCAN single point, 5 runs (8 atoms): from 8 s (196 k-points, spin-polarised, light settings) to 20 s (576 k-points) on 4 vCPUs, summing to 71 s.", "r²SCAN relaxation (8 atoms, 256 k-points, 6 steps): 13 s on 4 vCPUs (AMD EPYC).", "r²SCAN relaxation (8 atoms, 576 k-points, 5 steps): 11 s on 16 vCPUs (AMD EPYC).", "r²SCAN single point with band energies (8 atoms, 256 k-points, bands at 144 k-points): 12 s on 4 vCPUs (AMD EPYC).", "r²SCAN single point with density of states (8 atoms, 147 k-points, 1,176-point k-mesh for the density of states): 9 s on 4 vCPUs (AMD EPYC).", "r²SCAN+SOC single point with density of states (8 atoms, 147 k-points, 1,176-point k-mesh for the density of states): 28 s on 16 vCPUs (AMD EPYC).", "Together these used 18 vCPU-minutes."]}}